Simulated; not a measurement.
{"formula": "AuAlSe2", "space_group": "Ibam", "property": "lattice thermal conductivity", "of": {"temperature_K": 300}, "method": {"name": "the phonons' Boltzmann equation with three-phonon, four-phonon and isotope scattering, and wave-like tunnelling between branches, on forces from r²SCAN+rVV10", "program": "The DFT code, phono3py 4.13 and FourPhonon 1.3, with our own scripts for the force constants", "known_error": "In our test of r²SCAN+rVV10 near 300 K on 14 crystals of layers or chains, and none of molecules, it was typically a factor of 1.4 from the measured value, and mostly too high."}, "notes": ["The crystal is taken as perfectly ordered, and any mixing of its elements on one kind of site, as in a solid solution, would usually lower the conductivity, and greatly if their masses differ widely.", "The conductivity is a mean over directions, for the perfect lattice as it is at 0 K, whether or not that survives to this temperature.", "The force constants were fitted to the forces in 140 randomly displaced supercells, with Born charges found by perturbation theory with r²SCAN.", "Across weak bonds the value is the least sure: in three layered crystals, other random supercells moved it by 11 to 24%, and the ratio of the best direction to the worst by up to 37%.", "The strongest bonds set the cubic forces' share, which says little of a loosely held atom.", "The carriers' medians are weighted by the heat that each mode carries, and that of the free path needn't be the product of the other two. These medians follow whichever modes still carry the heat, so more scattering can raise them.", "The carriers' speed along a direction is only its part that way, and the figures that name no direction are of the mean.", "Branches are counted from the lowest at each wavevector.", "The phonons' mesh has 1,386 wavevectors, and a listed mode's share of the heat is that of all its equivalent wavevectors together. The modes nearest Γ also stand for the longer waves that the mesh misses, so their shares, and those of the lowest frequencies, depend on the mesh. The four-phonon rates are sampled at random, so the lifetime and share of a mode that is scattered mostly that way can be far off.", "Tunnelling between branches is in the conductivity, and is left out of the shares of the heat and of the medians.", "The grains' walls are taken to scatter every phonon. The values by axis within one grain include tunnelling.", "Wavevectors q are in the reciprocal axes of the conventional cell.", "The values leave out spin–orbit coupling.", "The remaining notes are on the crystal's structure and ground state.", "The gap in r²SCAN+rVV10 is typically 20 to 30% too narrow, by our tests.", "With spin–orbit coupling a gap in r²SCAN+rVV10 is usually too narrow, so it needn't be nearer the real one than the gap without."], "caution": "Some of these results are doubtful; see the notes after them.", "structure": {"cell": {"a": 6.598, "b": 9.407, "c": 6.189}, "sites": [["Au", "4c", 0, 0, 0], ["Al", "4b", 0.5, 0, 0.25], ["Se", "8j", 0.1911, 0.3551, 0]], "relaxed_in": "r²SCAN+rVV10", "starting_structure": "a guess, made by putting other elements into another crystal's structure, and relaxing or resizing it with learned potentials"}, "values": {"conductivity_W_per_m_K": 3.8, "conductivity_by_axis_W_per_m_K": {"a": 3.9, "b": 1.2, "c": 6.4}, "isotopically_pure_conductivity_W_per_m_K": 3.9, "conductivity_in_100_nm_grains_W_per_m_K": 2.6, "conductivity_by_axis_within_one_100_nm_grain_W_per_m_K": {"a": 2.4, "b": 0.68, "c": 4.7}, "frequency_below_which_heat_is_carried_in_100_nm_grains_cm-1": {"50%": 58, "90%": 291}, "percent_of_heat_by_the_lowest_three_branches_in_100_nm_grains": 44, "lattice_thermal_diffusivity_mm2_per_s": 2.4, "isochoric_heat_capacity_MJ_per_m3_K": 1.59, "heat_carriers": {"median_free_path_nm": 25, "median_speed_km_per_s": 1.6, "median_lifetime_ps": 24, "percent_of_heat_capacity_that_carries_half_the_heat": 2.9}, "heat_carriers_along_the_best_direction": {"median_speed_km_per_s": 1.7, "median_lifetime_ps": 7.7, "percent_of_heat_capacity_that_carries_half_the_heat": 2.9}, "heat_carriers_along_the_worst_direction": {"median_speed_km_per_s": 0.89, "median_lifetime_ps": 41, "percent_of_heat_capacity_that_carries_half_the_heat": 0.35}, "frequency_below_which_heat_is_carried_cm-1": {"50%": 34, "90%": 147}, "percent_of_heat_by_frequency_cm-1": {"0 to 50": 62, "50 to 100": 17, "100 to 150": 11, "150 to 200": 2, "200 to 250": 0, "250 to 300": 1, "300 to 350": 1, "350 to 400": 4, "over 400": 2}, "percent_of_heat_by_branch": {"1": 17, "2": 22, "3": 20, "4": 2, "5": 1, "6": 1, "7 to 24": 36}, "modes_that_carry_the_most_heat": [{"branch": 3, "at": "q = (1/9, 0, 1/11)", "equivalent_wavevectors": 4, "frequency_cm-1": 23, "speed_km_per_s": 2.9, "lifetime_ps": 96, "percent_of_heat": 2.2}, {"branch": 2, "at": "q = (1/9, 0, 0)", "equivalent_wavevectors": 2, "frequency_cm-1": 10, "speed_km_per_s": 1.7, "lifetime_ps": 390, "percent_of_heat": 2.0}, {"branch": 3, "at": "q = (0, 0, 1/11)", "equivalent_wavevectors": 2, "frequency_cm-1": 17, "speed_km_per_s": 3.2, "lifetime_ps": 130, "percent_of_heat": 1.9}, {"branch": 3, "at": "q = (1/9, 1/7, 1/11)", "equivalent_wavevectors": 8, "frequency_cm-1": 25, "speed_km_per_s": 2.6, "lifetime_ps": 56, "percent_of_heat": 1.8}, {"branch": 3, "at": "q = (0, 1/7, 1/11)", "equivalent_wavevectors": 4, "frequency_cm-1": 19, "speed_km_per_s": 2.8, "lifetime_ps": 88, "percent_of_heat": 1.7}, {"branch": 3, "at": "q = (1/9, 0, 0)", "equivalent_wavevectors": 2, "frequency_cm-1": 18, "speed_km_per_s": 3.1, "lifetime_ps": 100, "percent_of_heat": 1.6}, {"branch": 2, "at": "q = (0, 0, 1/11)", "equivalent_wavevectors": 2, "frequency_cm-1": 8, "speed_km_per_s": 1.7, "lifetime_ps": 390, "percent_of_heat": 1.5}, {"branch": 2, "at": "q = (1/9, 1/7, 0)", "equivalent_wavevectors": 4, "frequency_cm-1": 12, "speed_km_per_s": 1.6, "lifetime_ps": 170, "percent_of_heat": 1.2}], "heat_capacity_weighted_anharmonic_linewidth_percent_of_frequency": 1.9, "that_linewidth_without_four_phonon_scattering_percent": 0.8, "cubic_forces_at_classical_thermal_displacements_percent_of_harmonic": 19, "four_phonon_percent_of_heat_carrying_phonons_scattering": 17, "tunnelling_percent_of_conductivity": 2}, "ground_state": {"method": "r²SCAN+rVV10", "program": "dft", "energy_above_hull_meV_per_atom": 1, "magnetic_order": "none"}, "notes_on_the_results": {"notes": ["The conductivity would be 37% higher without four-phonon scattering, and unchanged in the relaxation-time approximation. The rise without four-phonon scattering is more than those collisions' share suggests, partly since it rests on modes with little other scattering, which are sampled coarsely.", "Our own correction for the longest sound waves, which phono3py's mesh samples poorly, gives 9% of the conductivity.", "By the fitted force constants, the lowest optical mode at Γ is 47 cm⁻¹, moving the atoms mostly along b, with 91% of its kinetic energy on Au; and the lowest mode of the waves that double the cell, at q = (1/2, 1/2, 0), is 29 cm⁻¹, with 70% of its kinetic energy on Au and 30% on Se. Under 40 cm⁻¹ the fit can be off by tens of cm⁻¹, and can hide a weak instability. A mode can be low because its atoms are heavy, so these shares needn't show which atom is held most loosely.", "A separate calculation of its harmonic spectrum, by frozen waves, found no imaginary mode at its own wavevectors.", "The remaining notes are on the crystal's structure and ground state.", "Only estimates put some other structures of this formula higher, so one may still be lower. They rest partly on a stored DFT result in the DFT code's r²SCAN+D4, shifted by a fit to the scale of the DFT code's r²SCAN+rVV10, and partly on a structure that a learned potential relaxed, and DFT didn't."]}, "run_times": {"this_property": ["Drawing of randomly displaced supercells: 2 s on 4 vCPUs (AMD EPYC).", "r²SCAN+rVV10 single point, 112 runs: from 9 s (32 atoms, 2×2×2 k-mesh) to 24 s (40 atoms, 18 k-points) on 16 vCPUs (AMD EPYC), summing to 24 min.", "r²SCAN+rVV10 single point, 32 runs (24 atoms): from 19 s to 26 s (both of those: 12 k-points) on 4 vCPUs (AMD EPYC), summing to 12 min.", "r²SCAN DFPT permittivity and Born charges with their ground state (8 atoms, 72 k-points, further k-points of its own for the field's response): 27 s on 16 vCPUs (AMD EPYC).", "phono3py and FourPhonon, phonon Boltzmann transport with three-phonon scattering and randomly sampled four-phonon processes, after a fit of force constants to given forces (8 atoms, 1,386 three-phonon q-points): 5.6 min on 16 vCPUs (AMD EPYC).", "Together these used 8.9 vCPU-hours."]}}